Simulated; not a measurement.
{"formula": "MgAl2Te4", "space_group": "I-4", "property": "Pockels effect", "method": {"name": "r²SCAN perturbation theory for χ⁽²⁾, the Raman tensors and the Born charges, and r²SCAN+rVV10 finite displacements for the vibrations at Γ, in a clamped cell at 0 K and at low optical frequency", "program": "The DFT code, with our own scripts for combining those by Veithen, Gonze and Ghosez's formula", "known_error": "In our tests on ten bulk crystals with gaps over 1.5 eV in r²SCAN, a main entry was typically 16% from the measured one and 0.6 to 1.3 times it, but three or four times off against films of AlN and GaN, and other entries were rougher."}, "notes": ["r is in Voigt's notation, with x, y and z along a, b and c. Symmetry gives the entries that aren't listed, and all change sign in the inverted crystal.", "Each largest value is over all polarisations of the light and directions of the field. The field's sense, which isn't given, is the one that makes r positive, and its parts' signs follow that.", "A field E changes the refractive index n by −n³rE/2.", "The values leave out spin–orbit coupling.", "The remaining notes are on the crystal's structure and ground state.", "The gap in r²SCAN+rVV10 is typically 20 to 30% too narrow, by our tests.", "With spin–orbit coupling a gap in r²SCAN+rVV10 is usually too narrow, so it needn't be nearer the real one than the gap without."], "caution": "The crystal's structure or ground state is in some doubt; see the notes after the results.", "structure": {"cell": {"a": 6.194, "c": 11.756}, "sites": [["Mg", "2a", 0, 0, 0], ["Al", "2b", 0, 0, 0.5], ["Al", "2c", 0, 0.5, 0.25], ["Te", "8g", 0.23, 0.2462, 0.6359]], "relaxed_in": "r²SCAN+rVV10", "starting_structure": "a calculated one, made by putting other elements into a structure from the Materials Project or the Crystallography Open Database and relaxing it with the learned potential PET-OMat"}, "values": {"largest_r_pm_per_V": 3.41, "largest_n3r_pm_per_V": 54.6, "largest_n3r_over_the_permittivity_along_the_field_pm_per_V": 6.43, "of_the_largest_r": {"light_polarised": "at θ = 53° from z and φ = −37° from x", "field": "at θ = 59° from z and φ = −41° from x", "electrons_part_pm_per_V": 3.2, "ions_part_pm_per_V": 0.2, "clamped_permittivity_along_the_field": 8.51, "vibrations_that_give_most": [{"frequency_cm-1": 61, "part_pm_per_V": 0.35, "kinetic_energy": "90% on Te"}, {"frequency_cm-1": 241, "part_pm_per_V": -0.12, "kinetic_energy": "85% on Mg and 14% on Te"}, {"frequency_cm-1": 290, "part_pm_per_V": -0.1, "kinetic_energy": "85% on Al and 14% on Te"}]}, "r_pm_per_V": {"r41": -2.96, "r63": -2.68, "r13": 0.73, "r51": 0.62}, "electrons_parts_pm_per_V": {"r41": -2.67, "r63": -2.76, "r13": 0.7, "r51": 0.68}, "ions_parts_pm_per_V": {"r41": -0.29, "r63": 0.07, "r13": 0.04, "r51": -0.06}, "refractive_indices_for_light_polarised": {"across c": 2.507, "along c": 2.547}}, "ground_state": {"method": "r²SCAN+rVV10", "program": "dft", "energy_above_hull_meV_per_atom": 0, "magnetic_order": "none"}, "notes_on_the_results": {"notes": ["The electrons' response keeps r²SCAN's own gap, which is about 2.6 eV on its k-mesh, though a mesh can miss the band edges. The cell is clamped, as above its acoustic resonances, so the part that a piezoelectric strain adds is left out.", "The product n³r is largest for about the same light and field as r.", "The ratio of n³r to the clamped permittivity along the field is largest for about the same light and field as r.", "The remaining notes are on the crystal's structure and ground state.", "Learned potentials relaxed some other structures of this formula and put them higher, and DFT didn't calculate them, so one may still be lower."]}, "run_times": {"this_property": ["r²SCAN DFPT Raman tensors and χ⁽²⁾ with their ground state (7 atoms, 4×4×4 k-mesh, 7×7×7 k-mesh for the density and further k-points of its own for the field's response): 3.0 min on 16 vCPUs (AMD EPYC).", "r²SCAN+rVV10 finite-difference Γ-point phonons with their ground state (7 atoms, 75 k-points): 34 s on 16 vCPUs (AMD EPYC).", "r²SCAN DFPT permittivity and Born charges with their ground state (7 atoms, 75 k-points, further k-points of its own for the field's response): 19 s on 16 vCPUs (AMD EPYC).", "Together these used 62 vCPU-minutes."]}}